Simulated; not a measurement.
{"formula": "SnO2", "space_group": "P4_2/mnm", "property": "a dopant's or impurity's charge states, levels and formation energy", "of": {"defect": "interstitial Si"}, "series": ["Guests between the atoms in SnO2 (P4_2/mnm)", "Si between the atoms in different crystals"], "results": {"r²SCAN": {"method": {"name": "r²SCAN supercell at one k-point, searched from several starting structures in PBEsol, corrected for its size, and set against HSE06's band edges, with the energies of the states that are stable or nearly so from a larger supercell of 144 atoms", "program": "VASP 6.6.1 for the supercells and the alignment of the band edges, and our DFT code for the host's permittivities, gap in HSE06 and competing phases, with our own scripts for the search, the relaxations and the size correction", "known_error": "As it's run here, against 10 measured levels of interstitials (all in Si or Ge), this method was 0.08 eV off on average, or 7% of the gap (18% at worst), where guessing mid-gap is 27% off. Any that it didn't find in the gap (2) count as at its edge. That passed our mark. The tests of the method as it's run here weren't blind: the calculation, and our rules for which values count, were refined after results on those cases had been seen, though nothing was fitted to them. Formation energies were checked only for 8 interstitial 3d metals in Si, and were 0.43 eV (16%) from measured ones on average, and mostly too low.", "formation_energies": "They are VASP's, all lowered by 0.23 eV, which is our DFT code's difference from it on single points at a charge of +4, each with its own elements. That is because VASP's PAW files here are lighter."}, "values": {"host_band_gap_in_HSE06_eV": 2.85, "stable_charges": [4, 3, 1, 0], "further_charges_may_be_stable": true, "transition_levels": [{"charges": "+4/+3", "above_valence_band_eV": 2.63, "below_conduction_band_eV": 0.22}, {"charges": "+3/+1", "above_valence_band_eV": 2.78, "below_conduction_band_eV": 0.07}, {"charges": "+1/0", "rests_on": "a hydrogen-like model with r²SCAN's band mass", "above_valence_band_eV": 2.83, "below_conduction_band_eV": 0.02, "kind": "shallow donor"}], "formation_energy_with_fermi_level_at_valence_band_top_eV": {"+4": -6.28, "+3": -3.65, "+2": -0.83, "+1": 1.92, "0": 4.75}, "formation_energy_with_fermi_level_in_mid_gap_eV": -0.58, "growth_for_these_energies": {"favours_the_defect": "most", "chemical_potentials_from_elements_at_0_K_eV": {"Si": -3.45}, "in_equilibrium_with": ["elemental Sn", "solid SiO₂ from the Materials Project"]}, "unpaired_electrons": {"+4": 0, "+3": 1}}, "bader_charges": {"method": "Bader's partition of r²SCAN's density in our DFT code, on VASP's structures and spins, in units of e. They are usually much smaller than formal charges.", "by_the_cell's_charge": {"+4": {"guest": 3.3, "nearest_neighbours": [{"element": "O", "count": 6, "mean_charge": -1.44, "in_the_perfect_crystal": -1.31}]}, "+3": {"guest": 3.29, "nearest_neighbours": [{"element": "O", "count": 6, "mean_charge": -1.45, "in_the_perfect_crystal": -1.31}]}, "+2": {"guest": 3.29, "nearest_neighbours": [{"element": "O", "count": 6, "mean_charge": -1.45, "in_the_perfect_crystal": -1.31}]}}}, "second_code": {"method": "Our DFT code repeated the stable states in r²SCAN as single points on VASP's structures and spins, with its own PAW files and its own energies of the elements. It then searched each for a lower electronic state, with the spin free and the atoms held. The structures, the band edges, any change in a larger supercell and any hydrogen-like estimate are taken from the first calculation, so those aren't checked.", "levels_above_valence_band": {"(+4/+3)": {"VASP_eV": 2.63, "dft_eV": 2.68, "difference_as_percent_of_the_gap": 1.6}, "(+3/+1)": {"VASP_eV": 2.78, "dft_eV": 2.8, "difference_as_percent_of_the_gap": 0.6}}, "formation_energy_from_the_elements_in_mid_gap": {"VASP_eV": -3.79, "dft_eV": -4.02, "difference_as_percent": -6.1}, "search_by_charge": {"+4": "It found no state more than 0.05 eV lower.", "+3": "It found no state more than 0.05 eV lower.", "+2": "It found no state more than 0.05 eV lower."}}}, "HSE06": {"method": {"name": "HSE06 supercell at one k-point, with the atoms relaxed from where r²SCAN left them after a search in PBEsol, and corrected for its size, with r²SCAN's changes of energy in a larger supercell of 144 atoms", "program": "Our DFT code, after the semilocal runs in VASP 6.6.1, with our own scripts for the search, the relaxations and the size correction", "known_error": "As it's run here, against 9 measured levels of interstitials (all in Si or Ge), this method was 0.13 eV off on average, or 12% of the gap (28% at worst), where guessing mid-gap is 26% off. Any that it didn't find in the gap (2) count as at its edge. That missed our pass mark, since it lacked over a fifth of the levels. It gave no value for 1 more. The tests of the method as it's run here weren't blind: the calculation, and our rules for which values count, were refined after results on those cases had been seen, though nothing was fitted to them."}, "values": {"host_band_gap_eV": 2.86, "stable_charges": null, "transition_levels": [{"charges": "+4/+3", "above_valence_band_eV": null, "below_conduction_band_eV": null}, {"charges": "+3/+2", "above_valence_band_eV": null, "below_conduction_band_eV": null}, {"charges": "+2/+1", "above_valence_band_eV": null, "below_conduction_band_eV": null}, {"charges": "+1/0", "above_valence_band_eV": null, "below_conduction_band_eV": null}]}}, "DD-RSH-CAM": {"method": {"name": "DD-RSH-CAM supercell at one k-point, with the atoms relaxed from where r²SCAN left them after a search in PBEsol, and corrected for its size, with r²SCAN's changes of energy in a larger supercell of 144 atoms", "program": "Our DFT code, after the semilocal runs in VASP 6.6.1, with our own scripts for the search, the relaxations and the size correction", "known_error": "As it's run here, against 9 measured levels of interstitials (all in Si or Ge), this method was 0.23 eV off on average, or 20% of the gap (54% at worst), and mostly too high, where guessing mid-gap is 26% off. Any that it didn't find in the gap (2) count as at its edge. That missed our pass mark, since it lacked over a fifth of the levels. It gave no value for 1 more. The tests of the method as it's run here weren't blind: the calculation, and our rules for which values count, were refined after results on those cases had been seen, though nothing was fitted to them."}, "values": {"stable_charges": null, "transition_levels": null}}}, "agreement": "This defect has settled charges or levels only in r²SCAN, so no other functional confirms them.", "formation_energy_from_the_elements_in_mid_gap": {"about": "The guest comes from its element at 0 K, and any atom that it replaces returns to its own, so no compound limits their chemical potentials. The Fermi level is in the middle of HSE06's gap, and each method has its own lowest charge there. The elements have r²SCAN's structures and magnetic orders in each method, but for weak moments and moves worth under 0.05 eV, and any change that r²SCAN found in a larger supercell is added in each. Unless it's noted otherwise, the r²SCAN and rev-vdW-DF2 values are VASP's, shifted by our DFT code's difference from it on single points in r²SCAN. The HSE06 value comes from the same code and supercells as its levels, with no dispersion forces. The rev-vdW-DF2 value comes from single points in VASP on r²SCAN's structures and spins, at each charge within 0.5 eV of the lowest in r²SCAN. HSE06's and rev-vdW-DF2's formation energies haven't been checked against measurements. The shift of VASP's values is 0.23 eV downwards.", "r²SCAN": {"program": "VASP, shifted towards our DFT code", "charge": 4, "energy_eV": -4.02}, "HSE06": {"program": "our DFT code", "charge": 4, "energy_eV": -4.12, "by_charge_with_fermi_level_at_valence_band_top_eV": {"+4": -9.85}}, "rev-vdW-DF2": {"program": "VASP, shifted towards our DFT code", "charge": 4, "energy_eV": -4.0}, "agreement": {"on_the_sign": "they agree", "spread_eV": 0.12, "spread_as_percent_of_the_mean_size": 3}}, "explaining_quantities": {"about": "These are for the first supercell, and the charges that came out stable, except those whose energy is only an estimate. Each functional relaxes from the last one's structure, and stops once it's predicted to gain under 8 meV more (16 in r²SCAN, after its first step), so distances may be a few hundredths of an Å off its own minimum, or still the last one's. One k-point can split bonds that should be equal, by as much as 6% for a soft centre in a narrow gap, and so a splitting of that size doesn't show a real distortion. A guest's move off its site may be false too. Orbitals are Kohn–Sham ones at the supercell's one k-point, which misses the band edges, and count from that functional's own valence-band top with no correction for the cell's charge, so they aren't transition levels. The nearest atoms needn't all be bonded.", "host_band_edges_on_r²SCAN's_structure_with_the_mean_potentials_aligned": {"r²SCAN": {"valence_band_top_eV": 0.0, "conduction_band_bottom_eV": 1.8}, "HSE06": {"valence_band_top_eV": -0.92, "conduction_band_bottom_eV": 1.93}}, "host_static_permittivity_in_r²SCAN_principal_values": [9.6, 12.0, 12.0], "r²SCAN": {"moments_and_shares": "within VASP's atomic spheres", "by_charge": {"+4": {"nearest_atoms_Å": {"O": [1.72, 1.72, 1.87, 1.87, 1.87, 1.88]}, "largest_move_of_a_host_atom_Å": 0.48, "the_cell's_moment_μB": 0, "highest_filled_orbital": {"eV": -0.33, "percent_on_the_guest": 0}, "lowest_empty_orbital": {"eV": 2.39, "percent_on_the_guest": 0}}, "+3": {"nearest_atoms_Å": {"O": [1.73, 1.73, 1.86, 1.87, 1.87, 1.87]}, "largest_move_of_a_host_atom_Å": 0.49, "the_cell's_moment_μB": 1, "moment_on_the_guest_μB": 0.0, "highest_filled_orbital": {"eV": 2.34, "percent_on_the_guest": 0}, "lowest_empty_orbital": {"eV": 2.4, "percent_on_the_guest": 0}}}}, "HSE06": {"moments_and_shares": "Hirshfeld's and Voronoi's, in our DFT code", "by_charge": {"+4": {"is_settled": false, "nearest_atoms_Å": {"O": [1.71, 1.71, 1.86, 1.86, 1.87, 1.87]}, "largest_move_of_a_host_atom_Å": 0.49, "the_cell's_moment_μB": 0, "highest_filled_orbital": {"eV": -0.33, "percent_on_the_guest": 0}, "lowest_empty_orbital": {"eV": 3.54, "percent_on_the_guest": 0}}}}, "DD-RSH-CAM": {"moments_and_shares": "Hirshfeld's and Voronoi's, in our DFT code", "by_charge": {"+4": {"is_settled": false, "nearest_atoms_Å": {"O": [1.7, 1.7, 1.85, 1.85, 1.85, 1.85]}, "largest_move_of_a_host_atom_Å": 0.51, "the_cell's_moment_μB": 0, "highest_filled_orbital": {"eV": -0.32, "percent_on_the_guest": 0}, "lowest_empty_orbital": {"eV": 4.89, "percent_on_the_guest": 0}}, "+3": {"is_settled": false, "nearest_atoms_Å": {"O": [1.7, 1.7, 1.84, 1.84, 1.84, 1.85]}, "largest_move_of_a_host_atom_Å": 0.52, "the_cell's_moment_μB": 1, "moment_on_the_guest_μB": 0.01, "highest_filled_orbital": {"eV": 3.92, "percent_on_the_guest": 0}, "lowest_empty_orbital": {"eV": 4.88, "percent_on_the_guest": 0}}, "+2": {"is_settled": false, "nearest_atoms_Å": {"O": [1.71, 1.71, 1.83, 1.83, 1.84, 1.84]}, "largest_move_of_a_host_atom_Å": 0.52, "the_cell's_moment_μB": 0, "highest_filled_orbital": {"eV": 3.92, "percent_on_the_guest": 0}, "lowest_empty_orbital": {"eV": 6.48, "percent_on_the_guest": 0}}}}}, "structure": {"host": {"relaxed_in": "r²SCAN", "relaxed_by": "our DFT code", "cell": {"a": 4.759, "c": 3.201}, "sites": [["Sn", "2a", 0, 0, 0], ["O", "4f", 0.3059, 0.3059, 0]], "starting_structure": "a measured one from the Crystallography Open Database"}, "defect_in_r²SCAN": {"supercell_vectors_Å": [[9.519, 0.0, 0.0], [0.0, 9.519, 0.0], [0.0, 0.0, 9.603]], "the_16_nearest_atoms_from_the_guest_by_charge_Å": {"+4": [["O", 0.94, -1.45, -0.01], ["O", -0.94, 1.45, 0.0], ["O", -1.16, -0.7, 1.28], ["O", 1.16, 0.7, 1.29], ["O", -1.16, -0.7, -1.29], ["O", 1.16, 0.7, -1.3], ["Sn", -2.71, 0.08, 0.0], ["Sn", 2.71, -0.08, -0.01], ["Sn", 0.03, 2.52, 1.64], ["Sn", -0.03, -2.52, 1.64], ["Sn", 0.03, 2.52, -1.64], ["Sn", -0.03, -2.52, -1.64], ["O", -0.95, -3.31, 0.0], ["O", 0.95, 3.31, 0.0], ["O", 0.89, -1.48, 3.16], ["O", -0.89, 1.48, 3.16]], "+3": [["O", -0.94, 1.45, 0.0], ["O", 0.94, -1.45, 0.0], ["O", -1.16, -0.7, 1.28], ["O", 1.16, 0.7, 1.29], ["O", 1.16, 0.7, -1.29], ["O", -1.16, -0.7, -1.29], ["Sn", -2.72, 0.08, 0.0], ["Sn", 2.72, -0.08, 0.0], ["Sn", 0.03, 2.52, 1.64], ["Sn", -0.03, -2.52, 1.64], ["Sn", 0.03, 2.52, -1.64], ["Sn", -0.03, -2.52, -1.64], ["O", -0.95, -3.31, 0.0], ["O", 0.95, 3.31, 0.0], ["O", 0.9, -1.49, 3.17], ["O", -0.9, 1.49, 3.17]]}}}, "notes": {"on all the methods": ["Charges from +4 to 0 were calculated, in a supercell of 72 atoms whose images lie 9.5 Å apart. There, at one mean-value k-point, away from Γ, VASP relaxed 58 defect structures with PBEsol, and then, with r²SCAN, the best at each charge that the defect held. A relaxation stops, often at its first step in the second functional, once it is predicted to gain under 4 meV more in the first or 8 meV in the second (16 after its first step), and that gain is counted. One that runs out of steps may have up to 50 meV left. The size correction (after Kumagai and Oba) uses a static permittivity of 9.6 to 12.0 by axis. Of the structures in PBEsol, 36 began from random places, at charges of +4, +3 and +2, and seven of these came to no usable end. Where PBEsol left other forms near the best there, the lowest few were relaxed in r²SCAN too. That stage found no clearly lower state that is counted.", "Only its likeliest places and some random ones were calculated, so a lower one may have been missed.", "A guest that takes a host atom's site, and leaves that atom between the others, can count as this defect too, but the search often misses such forms. The values aren't compared with those of the two as separate defects, which may cost less.", "Every value leaves out spin–orbit coupling, which in r²SCAN hardly changes the host's gap.", "The host was relaxed with its symmetry kept. On a coarser k-mesh that both codes took, VASP's gap with the supercell's PAW files differs from our DFT code's in HSE06 by −0.016 eV (−0.5%), and in DD-RSH-CAM by −0.038 eV (−0.9%).", "DD-RSH-CAM's share of exact exchange comes from the electronic permittivity in r²SCAN, and wasn't made self-consistent. Fitted to the screening in the random-phase approximation on r²SCAN's bands, its inverse range is 1.46 Å⁻¹.", "The search can still miss a lower structure. In 91 settled defects of a random sample, twelve further random starting structures at each charge that they held lowered the least energy at some Fermi level by over 0.1 eV in 11, in r²SCAN's first supercell. The median of those falls was 0.4 eV (17% of the gap), and the largest 1.9 eV. Counting unstable charges too, 27 of 424 states fell by over 0.1 eV. This record's values include no such further random structures.", "To scale any error here, 0.1 eV is 3.5% of this crystal's gap in HSE06. The tests and other runs of ours that the methods' notes cite mostly used earlier builds of the programs."], "on r²SCAN": ["Aligned by the mean electrostatic potential, HSE06's valence-band top lies 0.92 eV below r²SCAN's, and its conduction-band bottom 0.13 eV above r²SCAN's, whose gap is 1.80 eV with the supercell's settings. Unless it is said below, a deep level stays put while those edges move, so its depth changes by that edge's shift.", "With r²SCAN, VASP also relaxed the states that are stable or nearly so in a larger supercell, of 144 atoms whose images lie 13.5 Å apart, and corrected them likewise. That changed their energies by −0.05 eV at +4, −0.05 eV at +3 and −0.11 eV at +2. The results include those changes, while the structures and the relaxation that follows a capture are the first cell's. Any other charge takes the change of the nearest one that was repeated. Counting from the valence-band top, the first cell alone gave (+4/+2) not settled; (+2/+1) not settled; (+1/0) not settled.", "The level (+3/+1) takes more than one electron at once, but there the charge +2 lies 0.03 eV higher, so near that a negative U isn't shown. The level (+1/0) is shallow: no deeper state of its electron was found by a search that began in PBEsol, and a hydrogen-like model with a calculated band mass of 0.22 free-electron masses binds it by roughly 0.025 eV. At a charge of +3 the electron has a wide orbital made of the band's own states, so that electron's energy is counted from the conduction-band bottom, and moves with it from r²SCAN to HSE06.", "At a charge of +2, it has 6 O at 1.73 to 1.86 Å. At a charge of +3, with one unpaired electron, it has 6 O at 1.73 to 1.87 Å. At a charge of +4, it has 6 O at 1.72 to 1.88 Å.", "From its element at 0 K, whatever else that would form, it costs 3.45 eV less.", "The following capture's numbers are only for information, and aren't settled, since a carrier has a wide orbital, which so small a cell confines. At a charge of +3 the defect can capture a hole from the valence-band top, which frees 2.63 eV. The atoms then move, by 0.2 amu^½ Å in mass-weighted distance, and give 0.29 eV to phonons, so the emission peaks at 2.35 eV. Of that relaxation, 0.27 eV is the correction for the cell's size, mostly for the ions' polarisation beyond it. The motion and its forces are only those within the cell. They relax too little within the cell for the phonons' energy to be told from noise, but by a classical estimate the band is 0.29 eV wide at half its height at 300 K. As it came, that energy is 69 meV, for a Huang–Rhys factor of 4.1, which is only for information. The two states' parabolas cross 4.8 eV up, which is the classical barrier to capture without light. Any error in HSE06's gap passes into these energies.", "No run was made at a negative charge, since the search stops where PBEsol shows no level of the defect's own for more electrons, so such a state isn't ruled out.", "These further numbers aren't settled. A state at a charge of 0 isn't counted, since some of the charge is in a band. If it is counted, then by r²SCAN's own states, at +4, +3, +2, +1 and 0, (+1/0) lies 0.64 eV inside the conduction band. A carrier in a wide orbital is counted from its band edge there, and moves with it from r²SCAN to HSE06. The energy of so spread an electron depends on the cell. At its one k-point, the perfect crystal's lowest empty level lies 0.97 eV above the conduction-band bottom.", "O₂ is taken as no richer than at 1000 K and 1 bar, and all else is at 0 K. With the Fermi level less than 1.57 eV above the valence-band top its energy is below zero, so it would form until it had pushed the Fermi level back.", "The size correction reaches 3.5 eV in the first supercell, so the energy at a charge of +4 and +3 is less sure. HSE06 often makes so wide a gap too narrow, by a few tenths of an eV or, in the widest, by over 2 eV, so levels may lie further from one edge or both than is given, and one just inside the true gap may be missed. The edges' error also passes into the formation energies of charged states, and of those with a shallow or localised carrier.", "The chemical potentials rest on energies at 0 K in r²SCAN, by our DFT code, of the elements, the host and any competing phases, each relaxed within its symmetry and searched for lower magnetic states in small cells. Those phases were picked from lists of known and predicted crystals by earlier calculations and learned potentials' estimates, so one may have been missed. Unmeasured cells that seem to be only the host with a little of the guest weren't counted.", "Between the charges +4 and +3 this Si's Bader charge changes by only 0.01 e, so the carriers that make that difference probably lie mostly on the host's atoms.", "Between the charges +3 and +2 this Si's Bader charge changes by only 0.01 e, so the carriers that make that difference probably lie mostly on the host's atoms.", "Only the nearest neighbours are listed, so longer bonds may be left out."], "on HSE06": ["Our DFT code then relaxed the perfect cell and four of the defect's structures in HSE06, on the same lattice. The perfect cell's atoms hardly moved. The valence-band top and the gap of 2.86 eV are HSE06's by our DFT code for the crystal's own cell, whose atoms were relaxed likewise, but on a k-mesh and with its symmetry kept. That widened the gap by 0.01 eV.", "At each structure's end our DFT code searched for a lower electronic state, with the net spin free. The atoms were held in that search, so it can miss a state that is lower only once they have moved. For the states that count it found none more than 0.03 eV lower.", "With r²SCAN, VASP also relaxed the states that are stable or nearly so in a larger supercell, of 144 atoms whose images lie 13.5 Å apart, and corrected them likewise. That changed their energies by −0.05 eV at +4, −0.05 eV at +3 and −0.11 eV at +2. HSE06 wasn't run in that cell, and its energies at those charges are given the same changes. Any other charge takes the change of the nearest one that was repeated.", "As the Fermi level rises through the gap, the defect's charge seems to go from +4 to +3, then +2, then +1, then 0. (+4/+3) isn't settled: at a charge of +3, no state was found that holds its electron, but with a calculated band mass of 0.22 free-electron masses that would be bound too tightly for a hydrogen-like model. (+3/+2) isn't settled: at a charge of +3, no state was found that holds its electron, but with a calculated band mass of 0.22 free-electron masses that would be bound too tightly for a hydrogen-like model. (+2/+1) isn't settled: at a charge of +2, a further electron may well be held like the one before it, but this method can't show by how much. (+1/0) isn't settled: at a charge of +1, a further electron may well be held like the one before it, but this method can't show by how much. It isn't known whether the defect can turn negative.", "Counting from the valence-band top, the study from r²SCAN's energies, in HSE06's gap of 2.85 eV on r²SCAN's structure, has (+4/+3) at 2.63 eV; (+3/+1) at 2.78 eV; (+1/0) shallow, about 0.025 eV from the conduction-band bottom by a hydrogen-like model.", "At a charge of +4, it has 6 O at 1.71 to 1.87 Å.", "In HSE06 some of the charge is in a band at a charge of +3 and +2, so those are left out.", "The defect's own relaxation in HSE06 gained 0.04 eV at +4 and 0.26 eV at +1.", "These further numbers aren't settled. States at a charge of +3 and +2 aren't counted, since some of the charge is in a band. If they are counted, then by HSE06's own states, at +4, +3, +2 and +1, (+4/+3) lies 0.26 eV below the conduction-band bottom, (+3/+2) lies 0.09 eV below the conduction-band bottom and (+2/+1) lies 1.42 eV inside the conduction band. The energy of so spread an electron depends on the cell. At its one k-point, the perfect crystal's lowest empty level lies 1.00 eV above the conduction-band bottom, and the electron gains up to 0.15 eV by exchange with itself.", "HSE06 often makes so wide a gap too narrow, by a few tenths of an eV or, in the widest, by over 2 eV, so levels may lie further from one edge or both than is given, and one just inside the true gap may be missed.", "Only the nearest neighbours are listed, so longer bonds may be left out."], "on DD-RSH-CAM": ["Our DFT code then relaxed the perfect cell and four of the defect's structures in DD-RSH-CAM, on the same lattice. The perfect cell's atoms moved by up to 0.01 Å, which gained 0.02 eV, and the defect's structures were given the same moves beforehand. The valence-band top and the gap of 4.14 eV are DD-RSH-CAM's by our DFT code for the crystal's own cell, whose atoms were relaxed likewise, but on a k-mesh and with its symmetry kept. That widened the gap by 0.02 eV. DD-RSH-CAM's share of exact exchange falls from 100% at short range to 24% at long range, which is the inverse of the crystal's electronic permittivity, and is half way between at 0.3 Å.", "At each structure's end our DFT code searched for a lower electronic state, with the net spin free. The atoms were held in that search, so it can miss a state that is lower only once they have moved. For the states that count it found none more than 0.03 eV lower.", "With r²SCAN, VASP also relaxed the states that are stable or nearly so in a larger supercell, of 144 atoms whose images lie 13.5 Å apart, and corrected them likewise. That changed their energies by −0.05 eV at +4, −0.05 eV at +3 and −0.11 eV at +2. DD-RSH-CAM wasn't run in that cell, and its energies at those charges are given the same changes. Any other charge takes the change of the nearest one that was repeated.", "Its levels in DD-RSH-CAM aren't settled, since at a charge of +3 and +2 a carrier has a wide orbital, which in so small a cell gains up to 0.5 eV too much by exchange with itself.", "Counting from the valence-band top, the study from r²SCAN's energies, in HSE06's gap of 2.9 eV, has (+4/+3) at 2.63 eV; (+3/+1) at 2.78 eV; (+1/0) shallow, about 0.025 eV from the conduction-band bottom by a hydrogen-like model. That puts (+4/+3) 0.22 eV and (+3/+1) 0.07 eV below HSE06's conduction-band bottom.", "These further numbers aren't settled. By DD-RSH-CAM's own states, at +4, +3, +2 and +1, (+4/+3) lies 0.51 eV below the conduction-band bottom, and (+3/+2) lies 0.35 eV below the conduction-band bottom. The energy of so spread an electron depends on the cell. At its one k-point, the perfect crystal's lowest empty level lies 1.07 eV above the conduction-band bottom, and the electron gains up to 0.45 eV by exchange with itself."]}, "run_times": ["HSE06 single point, with a search for lower states, in our DFT code (72 atoms): 282 s on 8 vCPUs (AMD EPYC).", "HSE06 relaxation, with a search for lower states, in our DFT code (72 atoms): 135 s on 8 vCPUs (AMD EPYC).", "HSE06 band edges of the host in our DFT code (6 atoms): 7 s on 16 vCPUs (AMD EPYC).", "HSE06 relaxation of the host's own cell in our DFT code (6 atoms): 16 s on 8 vCPUs (AMD EPYC).", "HSE06 band edges of the host in our DFT code (6 atoms): 15 s on 8 vCPUs (AMD EPYC).", "HSE06 relaxation, with a search for lower states, in our DFT code, 4 runs (73 atoms): 14 to 31 s each on one H200.", "DD-RSH-CAM single point, with a search for lower states, in our DFT code (72 atoms): 334 s on 8 vCPUs (AMD EPYC).", "DD-RSH-CAM relaxation, with a search for lower states, in our DFT code (72 atoms): 217 s on 8 vCPUs (AMD EPYC).", "DD-RSH-CAM band edges of the host in our DFT code (6 atoms): 11 s on 16 vCPUs (AMD EPYC).", "DD-RSH-CAM relaxation of the host's own cell in our DFT code (6 atoms): 16 s on 8 vCPUs (AMD EPYC).", "DD-RSH-CAM band edges of the host in our DFT code (6 atoms): 15 s on 8 vCPUs (AMD EPYC).", "DD-RSH-CAM relaxation, with a search for lower states, in our DFT code, 5 runs (72 to 73 atoms): 19 to 41 s each on one H200.", "HSE06 single point of a reference in our DFT code (2 atoms): 11 s on 8 vCPUs (AMD EPYC).", "r²SCAN single point, with a search for lower states, in our DFT code, 4 runs (72 to 73 atoms): 32 to 121 s each on 8 vCPUs (AMD EPYC, Intel Xeon).", "r²SCAN single point of a reference in our DFT code (2 atoms): 3 s on 8 vCPUs (AMD EPYC)."]}